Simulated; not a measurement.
{"material": "amorphous SiO₂/largely crystalline HfO₂ with an oxide layer of 50% Nb and 50% Zr", "family": "dipole layers between amorphous silica and largely crystalline hafnia", "design": {"dopant": "Nb", "codopant": "Zr", "share": 50}, "added_cations_1e14_per_cm2": {"Nb": 3.63, "Zr": 3.63}, "method": "Learned potentials made this structure. NEP89 quenched the two films, and PET-MAD relaxed them, and then, with every mass set to 25 u, melted the middle of the stack at 5000 K, held it at 3200 K for 4.5 ps, cooled it to 1400 K in 9 ps and then to 100 K, and relaxed it. r²SCAN at 500 eV (PAW, Γ point, dipole correction) then relaxed it for up to 12 steps, towards 0.12 eV/Å. Atoms tagged 0 stayed where the potentials put them, and those tagged 2 moved as one body. The undoped stacks' and crystalline oxides' values were calculated beforehand in the DFT code, with the same PAW files. A threshold shift is the vacuum step of a blank, which is the same stack with a layer of HfO₂, less this stack's.", "check_against_measurements": "This method missed its check: for six elements, differences between mean shifts were 0.32 V off, where 0.25 was allowed and predicting no change gives 0.44. That supports a large change's direction, and not its size. The other quantities are unchecked. No measured shift was compared for Nb. No measured shift was compared for Zr.", "limits": "There is no silicon channel, gate metal or fixed charge, and the layer was put at the interface by hand. The potentials have no explicit long-range electrostatics. PET-MAD's energies favour large dipoles more than r²SCAN's do, so it probably exaggerates differences between layers. The slab's free faces can set its gap. The melt's height is fixed by an assumed volume for each oxide, which the added thickness mostly repeats.", "note": "This is one small glass. Its step scatters from glass to glass by 0.6 to 1.2 V, depending on the layer, so only the mean of many is a prediction. A state's shares are as the DFT code divides it among the atoms, and another division would give other shares.", "zero_of_the_shifts": "The blank only adds HfO₂ to HfO₂, which should shift nothing, yet its vacuum step lies 0.26 ± 0.05 V from that of the stack with no layer, for an unknown cause. So the zero of these shifts is unsure by about that much, and those from the blank were mostly more negative than the measured ones. This layer's mean shift is negative from the blank and positive from the stack with no layer, so the calculation doesn't show which way it moves a threshold.", "threshold_shift_of_all_cells_V": {"mean": -0.132, "standard_error": 0.067, "cells": 126, "mean_from_the_stack_with_no_layer": 0.133}, "r2SCAN": {"vacuum_step_hafnia_less_silica_eV": -3.537, "slab_gap_eV": 2.339, "highest_filled_state_shares": {"O": 0.96, "Si": 0.03, "Hf": 0.0, "Nb": 0.0, "Zr": 0.01}, "lowest_empty_state_shares": {"O": 0.32, "Si": 0.0, "Hf": 0.06, "Nb": 0.6, "Zr": 0.02}, "threshold_shift_V": 1.593, "largest_force_left_eV_per_angstrom": 0.063, "dopants": {"Nb": {"effective_coordination_number": 4.67, "oxygen_bond_angstrom": 1.928, "share_of_its_oxygens_on_Si": 0.4, "share_of_its_oxygens_on_Hf": 0.5}, "Zr": {"effective_coordination_number": 4.48, "oxygen_bond_angstrom": 2.02, "share_of_its_oxygens_on_Si": 0.5, "share_of_its_oxygens_on_Hf": 0.4}}, "Si_O_Si_bridges": 37, "oxygens_on_one_Si": 22, "O_O_bonds": 0}, "structure_from_the_learned_potentials": {"cell_angstrom": [10.5, 10.5, 30.0], "elements": "O O O O O Si Si O Si Si Si Si O O O O O O Si O O O Si O Si Si O Si Si O O O O O O Si O O O O Si O O O O Si Si Si O O O Si Si Si O O O O O O O Si O O O Si O O Si Si O O Hf Hf O Hf Hf O Hf O O O O O Hf O O O O Hf O O Hf Hf Hf Hf Hf O Hf O O Hf Hf O O O O O O O O Hf O O Hf O Hf O O O O O Hf O O Hf O O O O O Hf O O O O Hf O Hf O O O Hf O Nb O O O O O O O Nb Zr O O O O O O Zr O Nb O O Nb Zr O Zr O", "tags": "11100010101011010011110001001100010111001110101101010011110111000111000021212112221112111112212111112221211122222222222121111112212221112112122211111111111111111111111111", "positions_angstrom": [[7.745, 0.684, 10.185], [1.648, 5.669, 11.252], [7.135, 1.665, 16.655], [3.056, 2.138, 5.525], [9.836, 2.84, 7.818], [6.588, 8.017, 8.774], [8.332, 0.633, 16.239], [6.633, 6.939, 7.57], [2.685, 8.255, 9.574], [5.746, 5.693, 7.082], [6.475, 2.904, 15.743], [9.728, 3.36, 6.263], [9.671, 9.45, 10.511], [0.128, 8.734, 12.9], [7.892, 8.933, 8.62], [4.122, 0.805, 10.816], [4.562, 0.267, 6.692], [6.863, 2.815, 7.758], [5.727, 6.636, 11.545], [0.285, 2.217, 12.741], [7.662, 3.383, 14.752], [6.316, 7.335, 10.2], [1.737, 2.535, 6.358], [1.404, 1.349, 7.435], [3.181, 6.99, 6.938], [0.617, 6.326, 10.225], [0.522, 5.616, 8.767], [4.098, 9.515, 7.559], [9.326, 9.269, 12.068], [3.864, 10.294, 13.198], [2.936, 9.624, 8.71], [5.341, 8.984, 8.448], [10.031, 4.957, 6.388], [1.754, 0.344, 11.696], [1.696, 6.51, 6.537], [1.16, 1.821, 11.37], [3.302, 8.733, 11.024], [2.302, 8.88, 17.248], [3.284, 7.019, 8.572], [5.412, 4.876, 8.444], [3.27, 10.231, 11.691], [0.314, 1.684, 9.987], [6.921, 5.679, 12.135], [1.871, 3.975, 7.127], [2.17, 3.017, 11.13], [6.883, 3.196, 6.163], [0.119, 8.275, 14.469], [5.03, 2.017, 11.392], [3.531, 8.483, 6.436], [9.687, 6.282, 11.002], [0.426, 2.668, 5.403], [5.396, 7.908, 14.264], [5.512, 3.273, 8.558], [0.095, 1.511, 8.39], [0.349, 9.569, 15.379], [8.139, 8.214, 12.26], [1.16, 7.827, 9.853], [9.795, 4.801, 13.808], [6.562, 4.777, 6.033], [6.227, 1.236, 12.197], [8.713, 0.191, 12.573], [8.673, 10.084, 9.411], [9.449, 0.382, 8.292], [4.343, 6.039, 6.358], [8.344, 2.953, 5.555], [7.744, 1.179, 11.719], [5.595, 2.81, 10.084], [4.419, 5.755, 11.322], [0.892, 5.282, 7.228], [4.426, 1.811, 6.316], [4.299, 2.592, 7.739], [5.72, 2.302, 5.468], [7.38, 1.73, 24.167], [0.246, 2.858, 20.448], [2.127, 0.587, 24.587], [0.255, 8.027, 20.467], [3.879, 1.737, 24.167], [5.601, 9.453, 20.986], [9.347, 0.178, 19.273], [2.124, 5.84, 24.594], [0.376, 2.99, 22.588], [9.127, 8.28, 24.536], [4.048, 9.039, 19.02], [5.906, 4.116, 16.645], [4.088, 2.815, 20.421], [5.632, 0.586, 24.59], [5.675, 6.963, 20.205], [0.681, 0.993, 19.964], [2.106, 9.081, 20.822], [7.353, 3.258, 20.451], [8.821, 1.883, 20.155], [0.374, 5.516, 22.78], [3.875, 6.99, 24.164], [0.779, 0.978, 15.863], [9.128, 9.648, 23.058], [2.249, 5.129, 18.888], [7.258, 8.294, 20.407], [5.592, 4.124, 21.029], [7.892, 7.578, 16.228], [8.834, 7.041, 20.07], [9.125, 5.838, 24.597], [0.376, 1.733, 24.167], [5.628, 9.651, 23.062], [2.144, 3.791, 20.738], [5.627, 5.842, 24.594], [0.343, 3.984, 18.784], [0.228, 9.209, 18.894], [1.649, 1.098, 17.554], [7.379, 0.265, 22.769], [5.626, 3.029, 24.542], [9.128, 3.025, 24.55], [2.126, 9.654, 23.058], [2.124, 8.282, 24.53], [0.376, 8.242, 22.577], [7.378, 6.987, 24.167], [0.376, 0.268, 22.772], [9.126, 4.397, 23.075], [7.386, 2.988, 22.588], [5.623, 8.283, 24.536], [9.199, 6.217, 17.063], [3.878, 8.242, 22.578], [9.197, 4.268, 20.939], [9.358, 5.483, 18.844], [9.17, 1.239, 14.952], [5.533, 9.418, 14.871], [5.624, 5.404, 18.123], [6.626, 7.036, 17.7], [7.382, 8.237, 22.58], [3.876, 5.515, 22.781], [2.593, 0.985, 15.081], [3.88, 0.268, 22.774], [5.627, 4.403, 23.072], [2.129, 3.028, 24.542], [3.594, 1.006, 19.668], [3.766, 6.276, 17.813], [7.367, 9.824, 19.036], [0.375, 6.989, 24.164], [9.503, 0.824, 17.367], [2.138, 10.199, 18.814], [9.126, 0.582, 24.588], [9.127, 9.406, 20.963], [7.379, 5.514, 22.78], [2.124, 4.401, 23.071], [3.879, 2.99, 22.585], [9.283, 2.874, 13.757], [5.962, 1.93, 19.736], [1.153, 7.05, 14.876], [4.419, 3.071, 12.409], [8.32, 2.671, 12.155], [6.637, 7.016, 14.834], [5.391, 7.78, 12.665], [5.306, 2.107, 14.915], [4.042, 7.937, 20.535], [5.374, 0.187, 18.785], [1.644, 5.36, 16.815], [9.213, 7.461, 14.599], [4.017, 7.348, 14.916], [4.654, 0.343, 16.984], [2.993, 6.458, 20.328], [0.684, 6.431, 19.366], [3.056, 4.533, 12.075], [7.438, 4.596, 18.956], [0.871, 4.882, 15.117], [7.952, 9.582, 16.224], [3.992, 4.013, 18.863], [4.376, 0.475, 14.969], [8.636, 6.366, 12.658], [0.373, 3.089, 15.438], [2.718, 7.269, 16.35], [2.28, 4.634, 14.067]]}, "structure_after_r2SCAN": {"cell_angstrom": [10.5, 10.5, 30.0], "elements": "O O O O O Si Si O Si Si Si Si O O O O O O Si O O O Si O Si Si O Si Si O O O O O O Si O O O O Si O O O O Si Si Si O O O Si Si Si O O O O O O O Si O O O Si O O Si Si O O Hf Hf O Hf Hf O Hf O O O O O Hf O O O O Hf O O Hf Hf Hf Hf Hf O Hf O O Hf Hf O O O O O O O O Hf O O Hf O Hf O O O O O Hf O O Hf O O O O O Hf O O O O Hf O Hf O O O Hf O Nb O O O O O O O Nb Zr O O O O O O Zr O Nb O O Nb Zr O Zr O", "tags": "11100010101011010011110001001100010111001110101101010011110111000111000021212112221112111112212111112221211122222222222121111112212221112112122211111111111111111111111111", "positions_angstrom": [[7.82, 0.646, 10.208], [1.769, 5.531, 11.175], [7.618, 1.608, 16.526], [3.056, 2.138, 5.525], [9.836, 2.84, 7.818], [6.588, 8.017, 8.774], [8.806, 0.571, 16.104], [6.633, 6.939, 7.57], [2.743, 8.241, 9.572], [5.746, 5.693, 7.082], [6.919, 2.815, 15.61], [9.728, 3.36, 6.263], [9.724, 9.374, 10.467], [0.398, 8.76, 12.794], [7.892, 8.933, 8.62], [4.553, 0.586, 10.785], [4.562, 0.267, 6.692], [6.863, 2.815, 7.758], [5.92, 6.494, 11.487], [0.75, 2.272, 12.588], [8.078, 3.307, 14.6], [6.428, 7.319, 10.199], [1.737, 2.535, 6.358], [1.404, 1.349, 7.435], [3.181, 6.99, 6.938], [0.713, 6.281, 10.231], [0.522, 5.616, 8.767], [4.098, 9.515, 7.559], [9.519, 9.243, 12.052], [4.113, 10.125, 13.151], [2.936, 9.624, 8.71], [5.341, 8.984, 8.448], [10.031, 4.957, 6.388], [2.09, 0.328, 11.54], [1.696, 6.51, 6.537], [1.474, 1.777, 11.157], [3.488, 8.62, 10.983], [2.685, 8.779, 17.074], [3.284, 7.019, 8.572], [5.412, 4.876, 8.444], [3.56, 10.119, 11.623], [0.373, 1.607, 9.984], [7.142, 5.588, 12.069], [1.871, 3.975, 7.127], [2.48, 2.908, 10.662], [6.883, 3.196, 6.163], [0.571, 8.269, 14.342], [5.221, 1.935, 11.389], [3.531, 8.483, 6.436], [9.836, 6.277, 11.091], [0.426, 2.668, 5.403], [5.845, 7.785, 14.194], [5.512, 3.273, 8.558], [0.095, 1.511, 8.39], [0.821, 9.574, 15.233], [8.354, 8.202, 12.404], [1.244, 7.799, 9.943], [10.16, 4.756, 13.71], [6.562, 4.777, 6.033], [6.512, 1.403, 12.256], [8.95, 0.199, 12.543], [8.714, 10.045, 9.401], [9.449, 0.382, 8.292], [4.343, 6.039, 6.358], [8.344, 2.953, 5.555], [7.991, 1.207, 11.698], [5.622, 2.849, 10.105], [4.649, 5.57, 11.218], [0.892, 5.282, 7.228], [4.426, 1.811, 6.316], [4.299, 2.592, 7.739], [5.72, 2.302, 5.468], [7.778, 1.364, 23.98], [0.642, 2.572, 20.245], [2.525, 0.22, 24.399], [0.647, 7.753, 20.272], [4.277, 1.37, 23.979], [6.002, 9.098, 20.804], [9.718, -0.106, 19.097], [2.522, 5.474, 24.407], [0.775, 2.624, 22.4], [9.525, 7.913, 24.348], [4.424, 8.769, 18.853], [6.337, 4.039, 16.49], [4.482, 2.556, 20.212], [6.03, 0.22, 24.402], [6.033, 6.625, 20.018], [1.046, 0.681, 19.84], [2.502, 8.79, 20.66], [7.747, 2.974, 20.246], [9.209, 1.596, 19.983], [0.772, 5.149, 22.592], [4.273, 6.624, 23.977], [1.245, 0.966, 15.764], [9.526, 9.281, 22.87], [2.646, 4.891, 18.701], [7.642, 7.952, 20.173], [5.994, 3.818, 20.856], [8.345, 7.507, 16.135], [9.239, 6.727, 19.928], [9.523, 5.472, 24.41], [0.774, 1.366, 23.98], [6.026, 9.285, 22.874], [2.54, 3.486, 20.565], [6.025, 5.476, 24.406], [0.742, 3.714, 18.593], [0.609, 8.94, 18.705], [2.087, 0.991, 17.487], [7.778, -0.102, 22.582], [6.024, 2.662, 24.354], [9.526, 2.658, 24.362], [2.524, 9.287, 22.87], [2.522, 7.915, 24.343], [0.774, 7.875, 22.39], [7.776, 6.621, 23.979], [0.774, -0.098, 22.584], [9.525, 4.031, 22.887], [7.784, 2.621, 22.401], [6.021, 7.916, 24.349], [9.578, 6.064, 16.949], [4.276, 7.876, 22.391], [9.601, 3.956, 20.759], [9.757, 5.207, 18.662], [9.652, 1.2, 14.839], [5.993, 9.326, 14.682], [6.023, 5.269, 18.001], [7.048, 6.923, 17.608], [7.78, 7.87, 22.392], [4.274, 5.148, 22.594], [3.071, 0.992, 15.048], [4.278, -0.098, 22.586], [6.025, 4.036, 22.884], [2.527, 2.661, 24.354], [4.01, 0.728, 19.535], [4.144, 6.125, 17.77], [7.77, 9.522, 18.865], [0.773, 6.623, 23.976], [9.952, 0.708, 17.265], [2.514, 10.012, 18.668], [9.524, 0.215, 24.4], [9.508, 9.087, 20.78], [7.777, 5.148, 22.593], [2.522, 4.034, 22.883], [4.277, 2.624, 22.397], [9.71, 2.822, 13.608], [6.36, 1.667, 19.519], [1.662, 7.068, 14.695], [4.38, 2.778, 12.452], [8.726, 2.651, 12.026], [7.187, 6.934, 14.645], [5.564, 7.59, 12.641], [5.737, 2.003, 14.839], [4.4, 7.632, 20.339], [5.776, -0.099, 18.62], [2.038, 5.267, 16.658], [9.715, 7.395, 14.6], [4.633, 7.154, 15.058], [5.116, 0.125, 16.832], [3.323, 6.161, 20.234], [1.07, 6.165, 19.18], [3.239, 4.362, 11.82], [7.821, 4.37, 18.804], [1.265, 4.855, 14.93], [8.411, 9.514, 16.096], [4.398, 3.792, 18.685], [4.802, 0.382, 14.818], [8.799, 6.325, 12.74], [0.819, 3.055, 15.289], [3.134, 7.143, 16.248], [2.655, 4.621, 13.872]]}, "run_times": ["melt and quench of 2 cells with the learned potential PET-MAD, 64 runs (170 atoms): 2,002 to 7,638 s each on 4 vCPUs (AMD EPYC, Intel Xeon).", "r²SCAN relaxation, 128 runs (170 atoms): 120 to 1,322 s each on 16 vCPUs (AMD EPYC, Intel Xeon).", "HSE06 single point, 4 runs (170 atoms): 693 to 792 s each on 16 vCPUs (AMD EPYC)."]}